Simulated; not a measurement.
{"formula": "YGe3", "space_group": "Cmcm", "property": "Seebeck coefficient against doping and temperature", "of": {"carriers": "holes"}, "method": {"name": "Boltzmann equation at a constant relaxation time, on HSE06's bands with spin–orbit coupling, as our own script fitted them to its levels and r²SCAN's", "program": "The DFT code and BoltzTraP2 26.3.1", "known_error": "In our tests on five undoped semimetals at 300 K, it had the wrong sign in two, and missed the measured coefficients by 8 to 79 μV/K, while it gave another, Fe₂VAl, a false gap of about 1 eV. In later tests with the DFT code on ScAs and WSi₂, whose bands overlap by over 1 eV, it had the right signs, and missed their small coefficients by up to 7 μV/K. Our only test on a doped crystal whose bands overlap by over 0.1 eV in r²SCAN was Cu₃SbSe₄, which is really a semiconductor, and there it missed measured coefficients by up to 370 μV/K."}, "notes": ["Each mass is that of one parabolic band with as many holes and the same conductivity or Seebeck coefficient. Those are of the holes alone, and count the undoped crystal's own among them. The Seebeck mass is null where no such band was found.", "The values without an axis are for grains of all orientations side by side.", "While one sign of carrier conducts, the coefficient depends on how the relaxation time changes with energy, and not on its length. The second set of values has scattering in proportion to the density of states, which in doped crystals missed measurements by more, nearly always falling short, and sometimes had the wrong sign. Among undoped semimetals it had the measured sign in CoSi, NbP, NbAs, TaAs and ScAs, but on r²SCAN's bands not in Fe₂VAl.", "Doping only moves the Fermi level in the static crystal's bands, which is crude at 10²¹ per cm³. Phonon drag and polarons are left out, and whether the crystal can be so doped or so heated isn't calculated."], "caution": "Some of these results are doubtful; see the notes after them.", "values": {"seebeck_coefficient_microvolt_per_K": null}, "structure": {"cell": {"a": 4.016, "b": 21.129, "c": 3.896}, "sites": [["Y", "4c", 0, 0.0838, 0.25], ["Ge", "4c", 0, 0.4623, 0.25], ["Ge", "4c", 0, 0.6904, 0.25], ["Ge", "4c", 0, 0.8074, 0.25]], "relaxed_in": "r²SCAN", "starting_structure": "a calculated one from the Materials Project"}, "ground_state": {"method": "r²SCAN", "program": "dft", "energy_above_hull_meV_per_atom": 43, "magnetic_order": "none"}, "notes_on_the_results": {"notes": ["The interpolation misses further points by about 17 meV, which is more than our check allows. So the figures are only a guide, and aren't counted as this crystal's values.", "The bands are r²SCAN's, corrected by a fit to HSE06's own levels at 53 k-points. Near the edges the fit misses a point that is left out of it by about 10 meV, on average.", "The bands have an overlap of 3.06 eV, against an overlap of 2.69 eV in r²SCAN with spin–orbit coupling. A narrow gap or an overlap can change much with the method, and these results with it. HSE06 was made self-consistent on a thin k-mesh, which can widen a narrow gap by about 0.05 eV.", "Within 0.3 eV of their top, the valence bands have maxima at a point near k = (0.27, 0, 0.1) (4 valleys), at a point near k = (0.05, 0.01, 0.5) (2 valleys), at a point near k = (0.29, 0.87, 0.11) (4 valleys, 0.05 eV lower), at a point near k = (0.47, 0.45, 0.05) (4 valleys, 0.09 eV lower) and further off at other points. Here k is in the reciprocal axes of the conventional cell. Valleys with a barrier of under 15 meV between them count as one.", "BoltzTraP2 interpolated the bands from 640 k-points that symmetry leaves distinct, and misses further points in and around the overlap by about 17 meV.", "If the real crystal has a gap, even HSE06 may leave it too narrow or closed, since the structure was relaxed without one, which can move the bonds that set it.", "The undoped crystal's own electrons and holes change the coefficient by 10 μV/K or more up to 10²¹ per cm³ at 300 K, up to 10²¹ at 600 K and up to 10²¹ at 900 K, and the second set's often at heavier doping and lower temperature too. Those values hang on the overlap, and on giving electrons and holes the same relaxation time.", "The undoped values hang on the overlap, and the coefficient above all on the assumption that electrons and holes have the same relaxation time.", "The highest power factor is sought among the dopings of 10¹⁷ to 10²¹ per cm³ that give the coefficient the carriers' own sign, and leave the Fermi level within 0.5 eV of the overlap. At 600 and 900 K it is still rising at one of those limits. At 300, 600 and 900 K its coefficient is under 100 μV/K in size, so the carriers' own conduction of heat would leave a poor thermoelectric."]}, "run_times": {"this_property": ["r²SCAN+SOC single point with band energies, 11 runs (8 atoms, 360 k-points): from 37 s (bands at 10 k-points) to 94 s (bands at 127 k-points) on 16 vCPUs, summing to 12 min.", "Gaussian-process model of a hybrid's correction to the bands, 4 runs: 1 to 2 s each on 4 vCPUs (AMD EPYC), summing to 5 s.", "HSE06+SOC single point with band energies, 3 runs (8 atoms, 32 k-points, light settings): from 5.2 min (bands at 12 k-points) to 9.6 min (bands at 18 k-points) on 16 vCPUs (AMD EPYC), summing to 21 min.", "BoltzTraP2, band interpolation and Boltzmann transport (8 atoms, 14 bands, 640 irreducible k-points): 47 s on 4 vCPUs (AMD EPYC).", "BoltzTraP2, band interpolation and search for valleys (8 atoms, 14 bands, 640 irreducible k-points): 34 s on 4 vCPUs (AMD EPYC).", "Together these used 9.0 vCPU-hours."]}}